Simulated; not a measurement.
{"formula": "TiCuGa2", "space_group": "P4/mmm", "property": "surface energy and work function", "of": {"face": "(0 0 1)", "termination": "half a plane of Ga, with TiCu at 1.88 Å beneath it as cut"}, "method": {"name": "r²SCAN on a slab", "program": "dft", "known_error": "In our r²SCAN tests, work functions were 0.2 eV too low on average and up to 0.7 (37 faces of 16 crystals), and five elements' mean surface energies within 21% of measurement; compounds' are untested."}, "notes": ["The surface stress is rough: in our test on one face of a metal, it went from 0.8 to 1.9 N/m with the mesh and the thickness.", "The cut leaves half of one plane on each side, and a face that ends in a whole plane can have very different values.", "The cut breaks 26.3 Cu–Ga (2.71 Å), 26.3 Ti–Ga (2.71 Å) and 13.2 Ga–Ga (2.76 Å) bonds per nm², for the two new faces together.", "The slab is bare and stoichiometric. A learned potential (PET-OMat) chose its cut and starting positions, from which r²SCAN relaxed it. A reconstruction may have been missed, and no other thickness was tried."], "structure": {"cell": {"a": 3.898, "c": 3.752}, "sites": [["Ti", "1a", 0, 0, 0], ["Cu", "1c", 0.5, 0.5, 0], ["Ga", "2e", 0, 0.5, 0.5]], "relaxed_in": "r²SCAN", "starting_structure": "a calculated one from the Open Quantum Materials Database", "slab": {"atoms": 32, "thickness_A": 15.0, "surface_cell": {"a": 3.9, "b": 7.8, "gamma": 90.0}}}, "values": {"surface_energy_J_per_m2": 2.11, "work_function_eV": 4.2, "tensile_surface_stress_averaged_over_directions_N_per_m": 0.1, "outer_atoms_move_out_from_slab_middle_A": {"Ga": -0.28}}, "ground_state": {"method": "r²SCAN", "program": "dft", "energy_above_hull_meV_per_atom": 0, "magnetic_order": "none"}, "notes_on_the_results": {"notes": ["Another cut of this face gives 2.13 J/m², as the mean of its two sides."]}, "run_times": {"this_property": ["The learned potential PET-OMat, first guess at the structure, which DFT may not use (4 atoms): 10 s on 4 vCPUs (AMD EPYC).", "The learned potential PET-OMat, screening and relaxations of candidate slabs, 3 runs (at most 112 atoms): from 36 s (1 face) to 2.6 min (13 faces) on 16 vCPUs (AMD EPYC), summing to 3.8 min.", "r²SCAN relaxation in a fixed cell, 2 runs (cell with vacuum): 37 s (16 atoms, 100 k-points, 4 steps) and 86 s (28 atoms, 49 k-points, 6 steps) on 4 vCPUs.", "r²SCAN single point, 4 runs: from 14 s (4 atoms, 3,570 k-points) to 2.4 min (16 atoms, 210 k-points, cell with vacuum) on 4 vCPUs, summing to 5.1 min.", "r²SCAN relaxation in a fixed cell, 2 runs (cell with vacuum, 5 steps): 20 s (16 atoms, 100 k-points) and 48 s (32 atoms, 50 k-points) on 16 vCPUs.", "r²SCAN single point, 2 runs: 15 s (4 atoms, 3,528 k-points) and 47 s (16 atoms, 196 k-points, cell with vacuum) on 4 vCPUs (AMD EPYC).", "r²SCAN single point, 2 runs: 10 s (8 atoms, 1,764 k-points) and 51 s (32 atoms, 98 k-points, cell with vacuum) on 16 vCPUs (AMD EPYC).", "Together these used 2.1 vCPU-hours.", "These runs were for 4 cuts of its faces together."]}}